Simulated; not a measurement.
{"formula": "Sr3MgRh2O9", "space_group": "P-3m1", "property": "relaxed structure and formation energy", "method": {"name": "r²SCAN", "program": "dft", "known_error": "On oxides and halides in our tests, it missed measured formation enthalpies by 0.07 eV per atom and volumes by 1% on average. Its competing phases and elements may have used any of our builds. Put on one zero, their energies agreed within 0.13 meV per atom in nine of ten, but about one magnetic run in fifty ended in another state."}, "notes": ["A learned potential took the relaxation's first steps, and DFT finished it. No distortion of lower symmetry was looked for, except any that an order of spins or orbitals brings, so the crystal may be unstable against one.", "The hull is built from a list of measured and predicted phases of these elements, in the same method. Most of those were relaxed by a learned potential and then loosely by DFT, which in a few left the potential's cell as it was.", "In our tests the cohesive energies of 22 transition metals missed by 0.4 eV per atom on average, and a compound carries its elements' errors in proportion.", "The states at the Fermi level are averaged over about 0.1 eV.", "A label such as Sr1 counts that element's sites, in the structure's order.", "The formation energy is relative to fcc Sr (ferromagnetic in r²SCAN, unlike the real metal; the moments lower that metal by about 8 meV per Sr atom), hcp Mg, fcc Rh and O₂ molecules.", "Our list of phases has no other structure of this formula, so none was compared.", "Without a U, r²SCAN can turn an insulating oxide or halide with moments into a metal.", "The calculation leaves out spin–orbit coupling, which is strong on Rh, and can change or remove the moments, and with them the order and any gap.", "r²SCAN can give a metal moments that are too large, or that the real one lacks, and can choose the wrong order."], "caution": "Some of these results are doubtful; see the notes after them.", "values": {"formation_energy_eV_per_atom": -2.089, "energy_above_hull_meV_per_atom": 0, "cohesive_energy_eV_per_atom": 4.99, "band_gap_eV": 0.0, "states_at_fermi_level_per_eV_per_atom": 0.21, "unenhanced_sommerfeld_coefficient_mJ_per_K2_per_mol_of_atoms": 0.5, "density_g_per_cm3": 5.81, "volume_Å3_per_atom": 12.13, "magnetic_order": "antiferromagnetic", "kind_of_order_is_decided_in_this_method": true, "net_moment_μB_per_formula_unit": 0.0, "dimensions_of_bonding": 3, "is_polar": false, "nearest_neighbours_Å": {"Rh–O": 1.9, "Mg–O": 2.02, "Sr–O": 2.76}, "neighbours": {"Sr1": "12 O (6 at 2.77 and 6 at 2.78 Å) [SrO₁₂ cuboctahedron]", "Sr2": "12 O (3 at 2.76, 6 at 2.78 and 3 at 2.81 Å) [SrO₁₂ cuboctahedron]", "Mg": "6 O at 2.02 Å [MgO₆ octahedron]", "Rh": "6 O (3 at 1.90 and 3 at 1.97 Å) [RhO₆ octahedron]", "O1": "2 Rh at 1.97 Å (180° apart) and 4 Sr (2 at 2.78 and 2 at 2.81 Å)", "O2": "1 Rh at 1.90 Å, 1 Mg at 2.02 Å and 4 Sr (1 at 2.76, 1 at 2.77 and 2 at 2.78 Å)"}, "shortest_distances_of_other_pairs_Å": {"Sr–Rh": 3.35, "Sr–Mg": 3.39, "Sr–Sr": 3.89, "Mg–Rh": 3.92, "Rh–Rh": 3.95}, "lowest_mixture_of_other_formulas": [{"formula": "Sr2MgRhO6", "space_group": "P2_1/c", "share_of_atoms": 0.667, "formation_energy_eV_per_atom": -2.199, "structure_is_from": "Alexandria"}, {"formula": "SrRhO3", "space_group": "Cmcm", "share_of_atoms": 0.333, "formation_energy_eV_per_atom": -1.853, "structure_is_by_analogy": true}], "energy_above_that_mixture_meV_per_atom": -5}, "structure": {"cell": {"a": 5.553, "c": 6.814}, "sites": [["Sr", "1a", 0, 0, 0], ["Sr", "2d", "1/3", "2/3", 0.3388], ["Mg", "1b", 0, 0, 0.5], ["Rh", "2d", "1/3", "2/3", 0.831], ["O", "3e", 0.5, 0, 0], ["O", "6i", 0.1709, 0.8291, 0.6723]], "relaxed_in": "r²SCAN", "before_relaxation": {"source": "a calculated one from the Alexandria database", "space_group": "P-3m1", "cell": {"a": 5.631, "c": 6.912}, "sites": [["Sr", "1a", 0, 0, 0], ["Sr", "2d", "1/3", "2/3", 0.3384], ["Mg", "1b", 0, 0, 0.5], ["Rh", "2d", "1/3", "2/3", 0.8303], ["O", "3e", 0.5, 0, 0], ["O", "6i", 0.1703, 0.8297, 0.6713]]}}, "notes_on_the_results": {"notes": ["Through its 12 O, Sr1 shares faces with 6 Sr, 2 Mg and 6 Rh, and corners with 12 Sr. Through its 12 O, Sr2 shares faces with 6 Sr, 3 Mg and 5 Rh, and corners with 12 Sr. Through its 6 O, Mg shares faces with 8 Sr, and corners with 6 Rh. Through its 6 O, Rh shares faces with 8 Sr, and corners with 3 Mg and 3 Rh (Rh–O–Rh 180°).", "The Rh ions lie on a symmetry axis and, by a rough count from the net moment, may have their d level partly filled. Uniform strains that split it led to no clearly lower state, but no run started from a Jahn–Teller distortion that alternates from ion to ion. So r²SCAN could have missed a gap that needs such a distortion, or an order of the orbitals or charges."]}, "run_times": {"relaxation_and_ground_state": ["The learned potential PET-MAD, first guess at the structure, which DFT may not use (15 atoms): 12 s on 4 vCPUs (AMD EPYC).", "r²SCAN single point, 5 runs (15 atoms): from 9 s (144 k-points, light settings) to 42 s (144 k-points, spin-polarised, light settings) on 4 vCPUs (AMD EPYC), summing to 92 s.", "r²SCAN single point, 16 runs (spin-polarised): from 7 s (15 atoms, 135 k-points, light settings) to 2.1 min (60 atoms, 288 k-points) on 16 vCPUs (AMD EPYC), summing to 5.9 min.", "r²SCAN relaxation, 2 runs (spin-polarised, 5 steps): 13 s (15 atoms, 288 k-points) and 86 s (60 atoms, 80 k-points) on 16 vCPUs (AMD EPYC).", "r²SCAN single point with band energies (30 atoms, 576 k-points, bands at 69 k-points, spin-polarised): 55 s on 16 vCPUs (AMD EPYC).", "Together these used 2.4 vCPU-hours."]}}